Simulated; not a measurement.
{"formula": "LaAu4Al8Si", "space_group": "I4/mmm", "property": "relaxed structure and formation energy", "method": {"name": "r²SCAN", "program": "our DFT code", "known_error": "On alloys and other crystals with few anions or none in our tests, it missed measured formation enthalpies by 0.05 eV per atom and volumes by 1.5% on average. Its competing phases and elements may have used any of our builds. Put on one zero, their energies agreed within 0.13 meV per atom in nine of ten, but about one magnetic run in fifty ended in another state."}, "notes": ["A learned potential took the relaxation's first steps, and DFT finished it. No distortion of lower symmetry was looked for, except any that an order of spins or orbitals brings, so the crystal may be unstable against one.", "The values with spin–orbit coupling rest on a further run, with no atom moved. All the others leave it out. In our tests on six compounds, our DFT code and VASP differed by 0.01 eV per atom on average in the coupling's effect on the formation energy.", "The hull is built from a list of measured and predicted phases of these elements, in the same method. Most of those were relaxed by a learned potential and then loosely by DFT, which in a few left the potential's cell as it was.", "In our tests the cohesive energies of 22 transition metals missed by 0.4 eV per atom on average, and a compound carries its elements' errors in proportion.", "The states at the Fermi level are averaged over about 0.1 eV.", "A label such as Au1 counts that element's sites, in the structure's order.", "The formation energy is relative to double hcp La, fcc Au, fcc Al and diamond Si.", "Our list of phases has no other structure of this formula, so none was compared."], "structure": {"cell": {"a": 6.064, "c": 28.498}, "sites": [["La", "4d", 0, 0.5, 0.25], ["Au", "2a", 0, 0, 0], ["Au", "2b", 0, 0, 0.5], ["Au", "4e", 0, 0, 0.2059], ["Au", "8g", 0, 0.5, 0.1046], ["Al", "16m", 0.2495, 0.2495, 0.3447], ["Al", "16m", 0.2495, 0.2495, 0.4477], ["Si", "4e", 0, 0, 0.2931]], "relaxed_in": "r²SCAN", "before_relaxation": {"source": "a guess, made by putting other elements into another crystal's structure, and relaxing or resizing it with learned potentials", "space_group": "I4/mmm", "cell": {"a": 6.053, "c": 28.668}, "sites": [["La", "4d", 0, 0.5, 0.25], ["Au", "2a", 0, 0, 0], ["Au", "2b", 0, 0, 0.5], ["Au", "4e", 0, 0, 0.2056], ["Au", "8g", 0, 0.5, 0.1054], ["Al", "16m", 0.2484, 0.2484, 0.3439], ["Al", "16m", 0.2499, 0.2499, 0.448], ["Si", "4e", 0, 0, 0.2923]]}}, "values": {"formation_energy_eV_per_atom": -0.593, "energy_above_hull_meV_per_atom": 0, "cohesive_energy_eV_per_atom": 4.24, "band_gap_eV": 0.0, "states_at_fermi_level_per_eV_per_atom": 0.25, "unenhanced_sommerfeld_coefficient_mJ_per_K2_per_mol_of_atoms": 0.59, "density_g_per_cm3": 7.42, "volume_Å3_per_atom": 18.71, "magnetic_order": "none", "formation_energy_with_spin_orbit_eV_per_atom": -0.631, "band_gap_with_spin_orbit_eV": 0.0, "states_at_fermi_level_with_spin_orbit_per_eV_per_atom": 0.25, "dimensions_of_bonding": 3, "is_polar": false, "nearest_neighbours_Å": {"Au–Si": 2.48, "Au–Al": 2.58, "La–Si": 3.27}, "neighbours": {"La": "4 Si at 3.27 Å, 4 Au at 3.28 Å and 8 Al at 3.45 Å", "Au1, Au2 and Au4": "8 Al at 2.58 to 2.61 Å [cube]", "Au3": "1 Si at 2.48 Å, 4 Al at 2.59 Å and 4 La at 3.28 Å", "Al1": "3 Au (2 at 2.58 and 1 at 2.59 Å), 1 Si at 2.60 Å, 5 Al (1 at 2.94, 2 at 3.03 and 2 at 3.04 Å) and 2 La at 3.45 Å", "Al2": "4 Au at 2.61 Å and 6 Al at 2.94 to 3.04 Å", "Si": "1 Au at 2.48 Å, 4 Al at 2.60 Å and 4 La at 3.27 Å"}, "lowest_mixture_of_other_formulas": [{"formula": "LaAu2Al4Si", "space_group": "P4/nmm", "share_of_atoms": 0.571, "formation_energy_eV_per_atom": -0.668, "structure_is_from": "OQMD"}, {"formula": "AuAl2", "space_group": "Fm-3m", "share_of_atoms": 0.429, "formation_energy_eV_per_atom": -0.483, "structure_is_from": "the Materials Project"}], "energy_above_that_mixture_meV_per_atom": -4}, "notes_on_the_results": {"notes": ["The relaxed crystal is itself among the listed phases, one built by analogy with a form of SmAu₄Al₈Si.", "No lower state came from starting with parallel spins."]}, "run_times": {"relaxation_and_ground_state": ["The learned potential PET-MAD, first guess at the structure, which DFT may not use (28 atoms): 13 s on 4 vCPUs (AMD EPYC).", "Our DFT code, r²SCAN single point, 2 runs (28 atoms): 12 s (64 k-points, light settings) and 17 s (25 k-points, spin-polarised) on 4 vCPUs (AMD EPYC).", "Our DFT code, r²SCAN single point, 3 runs (28 atoms): from 9 s to 11 s (both of those: 64 k-points, spin-polarised, light settings) on 16 vCPUs (AMD EPYC), summing to 30 s.", "Our DFT code, r²SCAN relaxation (28 atoms, 72 k-points, 5 steps): 15 s on 16 vCPUs (Intel Xeon).", "Our DFT code, r²SCAN single point with band energies (28 atoms, 100 k-points, bands at 60 k-points): 24 s on 16 vCPUs (Intel Xeon).", "Our DFT code, r²SCAN single point with density of states (28 atoms, 49 k-points, 392-point k-mesh for the density of states): 14 s on 16 vCPUs (AMD EPYC).", "Our DFT code, r²SCAN+SOC single point with density of states (28 atoms, 49 k-points, 392-point k-mesh for the density of states): 84 s on 16 vCPUs (Intel Xeon).", "Together these used 47 vCPU-minutes."]}}